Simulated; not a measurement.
{"material": "amorphous Zn₈₀Si₂₀ oxide", "family": "amorphous oxide semiconductors", "design": {"base": "Zn", "second": "Si", "second_percent": 20, "third": null, "third_percent": 0, "fourth": null, "fourth_percent": 0}, "nominal_atomic_percent": {"O": 54.55, "Si": 9.09, "Zn": 36.36}, "method": "The learned potential PET-MAD-S 1.6 cooled 6 melts of about 99 atoms (starting temperature 3500 to 3900 K) at 77 to 87 K/ps, with its pressure corrected to DFT's, to 45% of their starting temperature, and then to 300 K in a few ps. r²SCAN+rVV10 then relaxed each glass's atoms and volume at 0 K. Springs kept the hot anions from pairing. So fast a quench leaves more disorder than a real glass has, and the composition may really crystallise or unmix. VASP then calculated the cells in r²SCAN+rVV10 at one k-point, without spin. A cell counts as relaxed if no force is over 0.15 eV/Å. A learned potential proposes how the ions follow a strain or a field, and directions in which it slides are pinned. That can leave one cell's modulus a fifth too high. The moduli are Voigt's averages, an upper bound. Neighbours are counted within 1.32 times the cation's usual distance to its three nearest anions, and their means are over the cations. The mean bond length averages each kind of bond's median. The formation energy is from the elements' crystals and molecules, whose runs had their own cutoff and k-meshes, with no correction. The electrons' responses are plain r²SCAN's. ε∞ is from our DFT code, by perturbation theory on a 3×3×3 mesh, with the cells as VASP had relaxed them. The ions' part of κ is VASP's, with Born charges from a finite field at one k-point. The spectrum is VASP's, of independent electrons on a 3×3×3 mesh, with the empty bands raised by HSE06's shift. Tauc's line is fitted where α is 30,000 to 200,000 per cm, and no gap is given where it ends well below the cells' lowest transitions. The index is at 633 nm, from our DFT code's ε∞, with that spectrum's dispersion.", "check_against_measurements": {"summary": "Against measurements on dense films and bulk glasses of oxides and oxynitrides, this method's mean error, and its root-mean-square error in a change, were: density 1% low and 5% (45 cases); Young's modulus 18% low and 21% (29 cases); index 1% high and 3% (34 cases); dielectric constant κ 3% low and 37% (76 cases); Tauc gap 13% low and 23% (31 cases, and 1 with no value). Over amorphous materials of all sorts, they were 1% high and 2% for 50 bond lengths, and 1% high and 13% for 53 coordination numbers. No formation energy or thermal conductivity was compared. Those cases had ε∞ from VASP's finite field at one k-point, so the index and κ with our DFT code's ε∞ haven't been compared with measurements.", "properties": {"density": {"bar": "met", "least_change_taken_as_resolved": "12%"}, "Young's modulus": {"bar": "missed, with an error in a change of 21% (23% among films), against a bar of 11% and 64% for predicting no change", "least_change_taken_as_resolved": "26%"}, "refractive index": {"bar": "missed, with an error in a change of 4.1% among films, against a bar of 3.5% and 19% for predicting no change", "least_change_taken_as_resolved": "7%"}, "dielectric constant κ": {"bar": "missed, with an error in a change of 37% (45% among films), against a bar of 15% and 90% for predicting no change", "least_change_taken_as_resolved": "57%"}, "mean bond length": {"bar": "missed, with an error in a change of 2.7% among films, against a bar of 2% and 22% for predicting no change", "least_change_taken_as_resolved": "4%"}, "mean coordination number": {"bar": "missed, with an error in a change of 13% (15% among films), against a bar of 10% and 69% for predicting no change", "least_change_taken_as_resolved": "17%"}}}, "density_g_per_cm3": {"mean": 4.846, "standard_error": 0.037, "cells": 6}, "youngs_modulus_gpa": {"mean": 84.924, "standard_error": 1.397, "cells": 6}, "refractive_index": {"mean": 1.915, "standard_error": 0.005, "cells": 4}, "static_dielectric_constant": {"mean": 11.216, "standard_error": 0.508, "cells": 4}, "mean_coordination": {"mean": 4.17, "standard_error": 0.04, "cells": 6}, "mean_bond_length_angstrom": {"mean": 1.916, "standard_error": 0.002, "cells": 6}, "formation_energy_ev_per_atom": {"mean": -1.941, "standard_error": 0.005, "cells": 6}, "reuss_lower_bound_on_youngs_modulus_gpa": 77.078, "neighbours": {"O": {"Si": {"number": 0.667, "median_distance_angstrom": 1.635}, "Zn": {"number": 2.809, "median_distance_angstrom": 1.982}}, "Si": {"O": {"number": 4.0, "median_distance_angstrom": 1.635}}, "Zn": {"O": {"number": 4.213, "median_distance_angstrom": 1.982}}}, "notes_on_the_results": {"remarks": ["HSE06's highest filled and lowest empty levels at Γ, which may be a defect's, lie 3.36, 3.13, 2.88, 3.09 eV apart in the cells. It puts the six levels on each side of the gap 1.32 eV further apart, on average, than r²SCAN does.", "No Tauc gap is given, since the fitted line ends below the cells' lowest transitions.", "The cells' own indices are 1.912, 1.925, 1.902, 1.920, and those cells' mean density is 4.870 g/cm³."]}, "run_times": ["melt and quench on the learned potential PET-MAD-S 1.6, 6 runs (99 atoms): 2,000 to 5,266 s each on 16 vCPUs (Intel Xeon).", "r²SCAN response to a field in our DFT code, 4 runs (99 atoms): 23 to 25 s each on one H100."]}